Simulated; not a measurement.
{"material": "amorphous SiO₂/largely crystalline HfO₂ with an oxide layer of 75% Ti and 25% Mo", "family": "dipole layers between amorphous silica and largely crystalline hafnia", "design": {"dopant": "Ti", "codopant": "Mo", "share": 25}, "added_cations_1e14_per_cm2": {"Mo": 1.81, "Ti": 5.44}, "method": "Learned potentials made this structure. NEP89 quenched the two films, and PET-MAD relaxed them, and then, with every mass set to 25 u, melted the middle of the stack at 5000 K, held it at 3200 K for 4.5 ps, cooled it to 1400 K in 9 ps and then to 100 K, and relaxed it. r²SCAN at 500 eV (PAW, Γ point, dipole correction) then relaxed it for up to 12 steps, towards 0.12 eV/Å. Atoms tagged 0 stayed where the potentials put them, and those tagged 2 moved as one body. The undoped stacks' and crystalline oxides' values were calculated beforehand in the DFT code, with the same PAW files. A threshold shift is the vacuum step of a blank, which is the same stack with a layer of HfO₂, less this stack's.", "check_against_measurements": "This method missed its check: for six elements, differences between mean shifts were 0.32 V off, where 0.25 was allowed and predicting no change gives 0.44. That supports a large change's direction, and not its size. The other quantities are unchecked. No measured shift was compared for Mo. Measured with Ti alone, in other stacks: about +0.25 V for 1 nm of its oxide (Maeng et al., Applied Physics Letters 96, 082905, 2010).", "limits": "There is no silicon channel, gate metal or fixed charge, and the layer was put at the interface by hand. The potentials have no explicit long-range electrostatics. PET-MAD's energies favour large dipoles more than r²SCAN's do, so it probably exaggerates differences between layers. The slab's free faces can set its gap. The melt's height is fixed by an assumed volume for each oxide, which the added thickness mostly repeats.", "note": "This is one small glass. Its step scatters from glass to glass by 0.6 to 1.2 V, depending on the layer, so only the mean of many is a prediction. A state's shares are as the DFT code divides it among the atoms, and another division would give other shares.", "zero_of_the_shifts": "The blank only adds HfO₂ to HfO₂, which should shift nothing, yet its vacuum step lies 0.26 ± 0.05 V from that of the stack with no layer, for an unknown cause. So the zero of these shifts is unsure by about that much, and those from the blank were mostly more negative than the measured ones. This layer's mean shift is negative from the blank and positive from the stack with no layer, so the calculation doesn't show which way it moves a threshold.", "threshold_shift_of_all_cells_V": {"mean": -0.128, "standard_error": 0.061, "cells": 125, "mean_from_the_stack_with_no_layer": 0.131}, "r2SCAN": {"vacuum_step_hafnia_less_silica_eV": -2.485, "slab_gap_eV": 2.554, "highest_filled_state_shares": {"O": 0.96, "Si": 0.03, "Hf": 0.0, "Ti": 0.02, "Mo": 0.0}, "lowest_empty_state_shares": {"O": 0.39, "Si": 0.0, "Hf": 0.02, "Ti": 0.02, "Mo": 0.57}, "threshold_shift_V": 1.096, "largest_force_left_eV_per_angstrom": 1.313, "dopants": {"Mo": {"effective_coordination_number": 3.95, "oxygen_bond_angstrom": 1.789, "share_of_its_oxygens_on_Si": 0.12, "share_of_its_oxygens_on_Hf": 0.5}, "Ti": {"effective_coordination_number": 4.07, "oxygen_bond_angstrom": 1.852, "share_of_its_oxygens_on_Si": 0.46, "share_of_its_oxygens_on_Hf": 0.46}}, "Si_O_Si_bridges": 40, "oxygens_on_one_Si": 16, "O_O_bonds": 0}, "structure_from_the_learned_potentials": {"cell_angstrom": [10.5, 10.5, 29.0], "elements": "O O O Si O O Si Si O O O O O O Si O O Si Si O O O Si O O Si Si Si Si O O O Si Si O O O O O O O O O Si O Si O O O O O O Si Si Si O Si O Si O Si O O Si O Si Si O O O O O O O Hf O O O Hf O O O Hf O O O O Hf Hf Hf O Hf Hf Hf O Hf Hf O Hf O Hf Hf O O O Hf Hf O O O O O Hf O O O Hf O O O Hf Hf O Hf O Hf Hf O O O O O O O O O Hf O O O O O O O Ti Ti O O Ti O O O O O O Mo O O Ti O O O O O O O Mo O Ti Ti", "tags": "00101011101100111000011000001111010101111000110011001100011111110000110021212221121112122211212111211121221221111212221222212111111222112222121211111111111111111111111111", "positions_angstrom": [[1.993, 1.491, 8.709], [4.124, 2.274, 7.312], [1.577, 7.006, 16.876], [9.264, 4.665, 5.788], [0.935, 8.182, 9.927], [5.684, 2.677, 5.28], [6.203, 9.537, 8.481], [4.48, 2.914, 10.759], [9.474, 1.347, 10.933], [8.797, 4.752, 7.342], [1.083, 10.356, 10.88], [0.956, 5.669, 9.403], [2.145, 7.383, 7.772], [10.11, 0.345, 8.464], [6.571, 6.614, 9.663], [6.958, 10.179, 14.534], [3.528, 3.507, 9.587], [0.971, 0.713, 7.701], [4.201, 2.12, 5.706], [4.209, 0.537, 5.344], [8.827, 8.846, 5.797], [4.119, 1.304, 10.986], [10.098, 0.076, 10.157], [0.707, 1.694, 6.419], [6.186, 9.282, 5.777], [2.077, 8.446, 6.539], [9.853, 7.606, 6.107], [4.667, 9.713, 6.165], [5.726, 0.979, 10.835], [9.226, 7.974, 12.813], [4.793, 9.177, 13.03], [6.84, 5.13, 8.934], [0.854, 7.152, 8.737], [8.304, 4.154, 13.704], [7.365, 2.613, 7.411], [4.55, 3.685, 12.144], [4.688, 10.034, 7.753], [6.338, 7.908, 8.613], [3.568, 9.014, 10.399], [5.293, 6.777, 10.697], [6.346, 0.768, 12.321], [10.065, 7.369, 7.733], [2.804, 2.816, 5.133], [7.881, 3.848, 8.329], [6.191, 10.267, 9.913], [9.4, 2.952, 10.964], [1.689, 9.894, 7.144], [1.978, 3.761, 7.41], [10.444, 6.012, 11.77], [7.944, 6.984, 10.518], [3.549, 8.567, 5.864], [7.71, 10.076, 7.8], [6.271, 9.832, 13.077], [0.943, 5.084, 10.91], [2.926, 2.761, 8.279], [8.186, 3.61, 5.114], [1.425, 3.113, 6.025], [9.087, 9.357, 10.501], [1.997, 8.986, 10.858], [8.664, 0.448, 16.271], [8.375, 8.25, 11.438], [8.588, 3.535, 12.23], [6.028, 2.501, 10.265], [1.923, 5.403, 16.552], [9.304, 6.249, 5.371], [7.235, 2.443, 5.789], [7.643, 9.903, 6.19], [7.726, 0.898, 5.498], [8.705, 3.351, 9.578], [2.291, 5.145, 11.792], [0.268, 4.088, 5.454], [0.856, 7.983, 5.556], [8.249, 4.75, 23.833], [6.28, 3.408, 18.862], [1.705, 2.997, 23.457], [9.122, 2.883, 18.151], [8.247, 1.251, 23.829], [0.233, 9.999, 22.072], [9.62, 8.248, 22.358], [1.818, 0.965, 19.26], [2.822, 4.899, 17.848], [0.231, 3.0, 22.07], [3.341, 4.69, 13.333], [7.295, 9.091, 17.819], [8.889, 4.702, 20.159], [2.956, 10.005, 21.874], [1.815, 8.456, 19.441], [1.705, 9.998, 23.459], [1.706, 6.497, 23.453], [6.956, 6.498, 23.461], [2.545, 2.718, 14.075], [2.858, 2.922, 19.669], [4.372, 8.25, 22.355], [3.081, 10.012, 19.744], [3.0, 8.25, 23.825], [8.248, 9.909, 19.698], [8.059, 6.626, 19.799], [4.207, 8.233, 20.267], [6.952, 2.998, 23.458], [9.456, 8.178, 20.165], [7.933, 2.799, 19.77], [10.238, 4.687, 18.43], [0.557, 1.249, 23.885], [9.509, 5.174, 14.159], [3.0, 4.748, 23.824], [9.619, 1.248, 22.358], [0.095, 1.384, 18.295], [5.808, 8.252, 23.886], [5.481, 2.997, 22.067], [4.622, 10.098, 18.381], [9.896, 9.988, 18.484], [0.939, 3.228, 19.219], [5.576, 8.215, 18.656], [2.958, 6.5, 21.869], [4.054, 2.732, 18.059], [5.484, 6.5, 22.071], [4.367, 1.248, 22.358], [0.558, 4.751, 23.883], [6.883, 7.616, 15.379], [8.207, 9.999, 21.874], [6.955, 9.998, 23.458], [9.617, 4.749, 22.358], [8.25, 8.248, 23.831], [4.969, 4.849, 17.996], [0.559, 8.246, 23.884], [2.812, 6.577, 19.625], [0.179, 8.032, 18.188], [0.989, 1.709, 16.469], [0.506, 4.64, 16.644], [6.895, 8.36, 20.173], [5.438, 5.138, 16.112], [8.206, 6.498, 21.875], [0.234, 6.498, 22.064], [5.807, 4.748, 23.882], [9.365, 1.252, 20.213], [0.921, 6.082, 19.327], [4.37, 4.748, 22.353], [5.806, 1.248, 23.884], [2.953, 2.994, 21.87], [2.998, 1.25, 23.833], [3.898, 4.748, 20.14], [8.203, 3.002, 21.874], [4.154, 1.34, 20.257], [5.486, 10.0, 22.065], [7.997, 8.986, 16.084], [4.214, 7.906, 11.801], [9.21, 6.484, 18.168], [6.905, 0.984, 19.483], [10.267, 6.658, 13.413], [1.514, 9.429, 17.033], [2.077, 10.277, 14.58], [8.026, 2.901, 14.711], [6.422, 6.196, 18.766], [4.168, 6.876, 18.14], [7.034, 8.775, 12.145], [1.431, 1.498, 14.718], [0.019, 1.568, 13.809], [6.998, 5.122, 13.74], [5.941, 6.206, 14.713], [4.527, 6.352, 13.453], [6.12, 1.505, 16.713], [3.7, 8.23, 15.63], [2.341, 8.035, 12.157], [2.602, 5.2, 15.136], [0.407, 3.559, 10.928], [9.564, 8.318, 16.329], [2.052, 8.588, 15.552], [1.098, 7.527, 14.4], [7.441, 1.336, 15.434], [5.412, 1.48, 18.353]]}, "structure_after_r2SCAN": {"cell_angstrom": [10.5, 10.5, 29.0], "elements": "O O O Si O O Si Si O O O O O O Si O O Si Si O O O Si O O Si Si Si Si O O O Si Si O O O O O O O O O Si O Si O O O O O O Si Si Si O Si O Si O Si O O Si O Si Si O O O O O O O Hf O O O Hf O O O Hf O O O O Hf Hf Hf O Hf Hf Hf O Hf Hf O Hf O Hf Hf O O O Hf Hf O O O O O Hf O O O Hf O O O Hf Hf O Hf O Hf Hf O O O O O O O O O Hf O O O O O O O Ti Ti O O Ti O O O O O O Mo O O Ti O O O O O O O Mo O Ti Ti", "tags": "00101011101100111000011000001111010101111000110011001100011111110000110021212221121112122211212111211121221221111212221222212111111222112222121211111111111111111111111111", "positions_angstrom": [[1.993, 1.491, 8.709], [4.124, 2.274, 7.312], [1.066, 7.065, 16.611], [9.264, 4.665, 5.788], [0.88, 8.135, 9.959], [5.684, 2.677, 5.28], [6.204, 9.531, 8.462], [4.418, 2.907, 10.786], [9.419, 1.303, 10.91], [8.797, 4.752, 7.342], [1.041, 10.334, 10.88], [0.901, 5.633, 9.32], [2.145, 7.383, 7.772], [10.11, 0.345, 8.464], [6.56, 6.59, 9.597], [6.892, 10.128, 14.435], [3.518, 3.512, 9.584], [0.971, 0.713, 7.701], [4.201, 2.12, 5.706], [4.209, 0.537, 5.344], [8.827, 8.846, 5.797], [4.086, 1.285, 10.964], [10.071, 0.051, 10.13], [0.707, 1.694, 6.419], [6.186, 9.282, 5.777], [2.077, 8.446, 6.539], [9.853, 7.606, 6.107], [4.667, 9.713, 6.165], [5.694, 0.986, 10.797], [9.302, 7.868, 12.658], [4.774, 9.14, 12.916], [6.815, 5.103, 8.895], [0.854, 7.152, 8.737], [8.132, 4.172, 13.564], [7.365, 2.613, 7.411], [4.419, 3.614, 12.207], [4.688, 10.034, 7.753], [6.335, 7.903, 8.577], [3.484, 8.974, 10.329], [5.282, 6.763, 10.629], [6.327, 0.769, 12.282], [10.065, 7.369, 7.733], [2.804, 2.816, 5.133], [7.881, 3.848, 8.329], [6.162, 10.258, 9.903], [9.415, 2.905, 10.922], [1.689, 9.894, 7.144], [1.978, 3.761, 7.41], [10.517, 5.873, 11.759], [7.935, 6.931, 10.451], [3.549, 8.567, 5.864], [7.71, 10.076, 7.8], [6.237, 9.803, 12.947], [0.971, 4.996, 10.796], [2.926, 2.761, 8.279], [8.186, 3.61, 5.114], [1.425, 3.113, 6.025], [9.062, 9.322, 10.412], [1.941, 8.967, 10.857], [8.45, 0.614, 16.292], [8.39, 8.196, 11.345], [8.599, 3.513, 12.171], [5.98, 2.528, 10.297], [1.204, 5.486, 16.018], [9.304, 6.249, 5.371], [7.235, 2.443, 5.789], [7.643, 9.903, 6.19], [7.726, 0.898, 5.498], [8.721, 3.346, 9.558], [2.372, 5.081, 11.56], [0.268, 4.088, 5.454], [0.856, 7.983, 5.556], [7.487, 4.57, 23.377], [5.538, 3.314, 18.486], [0.943, 2.817, 23.001], [8.392, 2.799, 17.742], [7.485, 1.071, 23.373], [-0.529, 9.818, 21.616], [8.858, 8.068, 21.902], [1.007, 0.857, 19.111], [2.25, 4.729, 17.006], [-0.531, 2.82, 21.614], [3.145, 4.698, 13.277], [6.707, 9.044, 17.428], [8.187, 4.557, 19.73], [2.194, 9.825, 21.418], [1.046, 8.212, 19.322], [0.944, 9.818, 23.003], [0.944, 6.317, 22.997], [6.194, 6.318, 23.005], [2.46, 2.916, 14.245], [2.138, 2.657, 19.255], [3.61, 8.07, 21.899], [2.289, 9.83, 19.101], [2.238, 8.07, 23.369], [7.559, 9.764, 19.282], [7.307, 6.438, 19.33], [3.506, 8.139, 19.765], [6.19, 2.818, 23.002], [8.691, 7.964, 19.764], [7.182, 2.676, 19.334], [9.546, 4.535, 17.984], [-0.205, 1.069, 23.429], [9.192, 5.337, 14.005], [2.238, 4.568, 23.367], [8.857, 1.068, 21.902], [-0.663, 1.247, 17.937], [5.046, 8.072, 23.43], [4.72, 2.817, 21.611], [4.016, 9.967, 17.859], [9.344, 9.783, 18.28], [0.262, 3.109, 18.722], [4.877, 8.072, 18.154], [2.196, 6.32, 21.413], [3.355, 2.511, 17.622], [4.722, 6.32, 21.615], [3.605, 1.068, 21.902], [-0.203, 4.571, 23.427], [6.529, 7.421, 15.202], [7.445, 9.819, 21.418], [6.193, 9.818, 23.001], [8.856, 4.569, 21.902], [7.488, 8.068, 23.375], [4.245, 4.672, 17.489], [-0.203, 8.066, 23.428], [2.132, 6.438, 19.252], [-0.479, 7.844, 17.953], [0.596, 1.738, 16.351], [-0.198, 4.71, 16.224], [6.165, 8.174, 19.687], [4.618, 4.906, 15.51], [7.444, 6.318, 21.419], [-0.528, 6.318, 21.608], [5.045, 4.568, 23.426], [8.628, 1.134, 19.771], [0.287, 5.863, 18.871], [3.609, 4.568, 21.897], [5.044, 1.068, 23.428], [2.191, 2.814, 21.414], [2.236, 1.07, 23.377], [3.115, 4.554, 19.627], [7.442, 2.822, 21.417], [3.456, 1.106, 19.773], [4.724, 9.819, 21.609], [7.551, 8.82, 15.814], [4.159, 7.873, 11.689], [8.537, 6.366, 17.764], [6.199, 0.843, 19.098], [10.345, 6.603, 13.351], [1.376, 9.497, 17.178], [2.235, 10.485, 14.745], [7.86, 2.943, 14.604], [5.792, 6.055, 18.109], [3.51, 6.656, 17.806], [7.088, 8.753, 12.102], [1.344, 1.602, 14.721], [0.06, 1.504, 13.627], [6.731, 4.988, 13.491], [5.638, 6.034, 14.444], [4.303, 6.399, 13.251], [5.746, 1.459, 16.391], [3.491, 8.095, 15.623], [2.292, 8.014, 12.141], [1.469, 5.609, 14.365], [0.442, 3.469, 10.862], [9.166, 8.314, 16.076], [1.908, 8.75, 15.567], [0.805, 8.179, 14.314], [7.237, 1.386, 15.338], [4.741, 1.291, 17.93]]}, "run_times": ["melt and quench of 2 cells with the learned potential PET-MAD, 64 runs (170 atoms): 2,052 to 5,872 s each on 4 vCPUs (AMD EPYC, Intel Xeon).", "r²SCAN relaxation, 127 runs (170 atoms): 117 to 719 s each on 16 vCPUs (AMD EPYC, Intel Xeon).", "HSE06 single point, 4 runs (170 atoms): 478 to 1,026 s each on 16 vCPUs (AMD EPYC, Intel Xeon)."]}